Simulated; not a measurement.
{"formula": "Nd2TiO5", "space_group": "Pnma", "property": "dielectric response", "method": {"name": "r²SCAN perturbation theory, at 0 K", "program": "our DFT code", "known_error": "In our tests against measurements, in r²SCAN, electronic permittivities under 5, in transition metals' compounds, were typically 10% off (4 crystals), and static ones under 20 were 4% off (85, mostly measured at room temperature); in oxides with 4f in the core, three electronic ones were within 7% and four static ones under 30 were 1 to 22% off."}, "notes": ["The indices and the reflectance, at normal incidence, hold well below the gap and above the vibrations, and the polarisability is by Clausius and Mossotti's relation. A single permittivity is a mean over directions, and the single index and the reflectance follow from the mean electronic permittivity. The principal indices are listed lowest first, and the birefringence is their spread.", "Tensors have x along a and y in the plane of a and b, and a Born tensor is that of the atom at its site's listed position, with a row for each direction of the field. An element's sites are numbered in the structure's order.", "The listed frequencies are harmonic, at Γ and transverse, with each degenerate set given once. Stability away from Γ wasn't calculated.", "The remaining notes are on the crystal's structure and ground state.", "Nd is calculated as trivalent, with its 4f electrons held in the core, so their moment and levels are left out. Its PAW file is pslibrary's, regenerated with an added f projector that was set by agreement with VASP.", "The gap in r²SCAN is usually too narrow, but the 4f levels that are left out, above all Pr's and Tb's, can really lie inside a wide gap, and make the real one narrower still."], "structure": {"cell": {"a": 10.756, "b": 3.841, "c": 11.484}, "sites": [["Nd", "4c", 0.1056, 0.25, 0.2198], ["Nd", "4c", 0.1379, 0.25, 0.556], ["Ti", "4c", 0.1828, 0.25, 0.8757], ["O", "4c", 0.0223, 0.25, 0.841], ["O", "4c", 0.223, 0.25, 0.0355], ["O", "4c", 0.2644, 0.25, 0.3784], ["O", "4c", 0.2667, 0.25, 0.7299], ["O", "4c", 0.4913, 0.25, 0.1039]], "relaxed_in": "r²SCAN", "starting_structure": "a measured one from the Crystallography Open Database"}, "values": {"static_permittivity": 17.0, "electronic_permittivity": 4.21, "ionic_permittivity": 12.8, "refractive_index": 2.05, "principal_refractive_indices": [2.033, 2.053, 2.073], "birefringence": 0.04, "reflectance_below_the_gap": 0.119, "electronic_polarisability_Å3_per_formula_unit": 14.6, "static_permittivity_tensor": [[13.3, 0, 0], [0, 22.9, 0], [0, 0, 14.9]], "electronic_permittivity_tensor": [[4.13, 0, 0], [0, 4.3, 0], [0, 0, 4.21]], "born_charges_e": [{"site": "Nd1", "mean": 4.2, "tensor": [[4.47, 0, -0.09], [0, 4.01, 0], [-0.43, 0, 4.13]]}, {"site": "Nd2", "mean": 3.91, "tensor": [[3.94, 0, 0.31], [0, 4.04, 0], [-0.06, 0, 3.76]]}, {"site": "Ti", "mean": 4.46, "tensor": [[3.63, 0, 0.17], [0, 5.14, 0], [0.47, 0, 4.62]]}, {"site": "O1", "mean": -2.28, "tensor": [[-3.71, 0, -0.8], [0, -1.85, 0], [-0.92, 0, -1.29]]}, {"site": "O2", "mean": -2.63, "tensor": [[-1.85, 0, -0.12], [0, -2.3, 0], [-0.24, 0, -3.74]]}, {"site": "O3", "mean": -2.49, "tensor": [[-1.58, 0, -0.02], [0, -4.09, 0], [0.13, 0, -1.8]]}, {"site": "O4", "mean": -2.62, "tensor": [[-2.32, 0, 0.33], [0, -2.49, 0], [0.37, 0, -3.05]]}, {"site": "O5", "mean": -2.56, "tensor": [[-2.57, 0, -0.12], [0, -2.46, 0], [-0.44, 0, -2.64]]}], "infrared_active_frequencies_cm-1": [90, 97, 111, 111, 114, 137, 151, 167, 186, 188, 216, 227, 242, 261, 270, 282, 294, 306, 312, 331, 334, 350, 391, 393, 442, 449, 454, 473, 493, 522, 544, 551, 605, 678, 702, 809, 846], "permittivity_that_each_adds": [0.08, 0.02, 0.06, 0.03, 0.22, 0.09, 1.14, 0.1, 0.55, 0.92, 0.01, 1.11, 0.47, 0.11, 3.37, 0.44, 1.4, 0.0, 0.58, 0.02, 0.1, 0.04, 0.23, 0.27, 0.05, 0.07, 0.31, 0.03, 0.02, 0.0, 0.05, 0.51, 0.25, 0.0, 0.01, 0.13, 0.01], "other_optical_frequencies_cm-1": [64, 72, 79, 83, 85, 88, 103, 105, 109, 110, 131, 140, 142, 147, 155, 158, 159, 193, 208, 229, 230, 237, 248, 254, 275, 276, 279, 292, 312, 322, 325, 329, 345, 350, 363, 369, 375, 377, 423, 424, 442, 442, 449, 452, 456, 489, 496, 545, 549, 551, 552, 651, 657, 690, 787, 827], "highest_polar_longitudinal_frequency_cm-1": 868}, "ground_state": {"method": "r²SCAN", "program": "our DFT code", "energy_above_hull_meV_per_atom": 0, "magnetic_order_without_4f_moments": "none"}, "notes_on_the_results": {"notes": ["Of the 12.8 that the ions add to the mean permittivity, 3.37 comes from the vibration at 270 cm⁻¹ (kinetic energy 86% O and 13% Nd), 1.40 from that at 294 cm⁻¹ (94% O) and 1.14 from that at 151 cm⁻¹ (75% Ti and 23% Nd). The lowest vibration that adds 0.1 or more is at 114 cm⁻¹ (62% Nd and 30% O), and adds 0.22. The polar vibrations' mean frequency, weighted by what each adds and taken over inverse squares, is 229 cm⁻¹.", "The lowest optical vibration's kinetic energy is 68% Nd and 25% O, and the highest one's 76% O and 24% Ti.", "The structure's symmetry forbids piezoelectricity."]}, "run_times": {"this_property": ["Our DFT code, r²SCAN DFPT Γ-point phonons, permittivity and Born charges with their ground state (32 atoms, 20 k-points, 80-point k-mesh for the field's response in a reduced basis): 24 min on 16 vCPUs (Intel Xeon)."]}}